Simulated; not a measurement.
{"formula": "Y3Ga5ZrO14", "space_group": "P321", "property": "refractive index and optical absorption", "method": {"name": "r²SCAN by independent particles, moved to HSE06's gap, without excitons, local fields, phonons or spin–orbit coupling", "program": "dft", "known_error": "In our tests on 54 crystals with direct gaps over 1.2 eV, it missed the refractive index measured below the gap by 3% on average, while Abbe numbers were about a quarter too high, and absorption near the edge was often only half the measured."}, "notes": ["The remaining notes are on the crystal's structure and ground state.", "The gap in r²SCAN is typically 20 to 30% too narrow, by our tests."], "structure": {"cell": {"a": 8.015, "c": 5.097}, "sites": [["Y", "3e", 0.4256, 0, 0], ["Ga", "2d", "1/3", "2/3", 0.4641], ["Ga", "3f", 0.7533, 0, 0.5], ["Zr", "1a", 0, 0, 0], ["O", "2d", "1/3", "2/3", 0.8182], ["O", "6g", 0.072, 0.2333, 0.7507], ["O", "6g", 0.1338, 0.6718, 0.2873]], "relaxed_in": "r²SCAN", "starting_structure": "a guess, made by putting other elements into another crystal's structure, and relaxing or resizing it with learned potentials"}, "values": {"refractive_index_at_long_wavelengths": 1.89, "electronic_permittivity": 3.57, "refractive_index_at_589_nm": 1.92, "refractive_index_at_589_nm_by_polarisation": {"across c": 1.9, "along c": 1.95}, "birefringence_at_long_wavelengths": 0.05, "birefringence_at_589_nm": 0.053, "abbe_number": 46, "onset_of_direct_absorption_at_1_per_μm_eV": 5.59, "onset_above_band_gap_eV": 0.06, "onset_of_direct_absorption_at_10_per_μm_eV": 6.23, "direct_absorption_at_589_nm_per_μm": 0, "efficiency_of_an_ideal_solar_cell_0.5_μm_thick_by_direct_absorption_percent": 0.0}, "ground_state": {"method": "r²SCAN", "program": "dft", "energy_above_hull_meV_per_atom": 80, "magnetic_order": "none"}, "notes_on_the_results": {"notes": ["Every transition is moved up by 1.06 eV, which makes the least direct gap 5.54 eV, as in HSE06. That is also its band gap, to within 0.02 eV.", "The transition across r²SCAN's least direct gap, at Γ, is allowed: its Kane energy 2|p|²/m is 2.15 eV, as a mean over polarisations (0.00 across c and 6.5 along c). Another strong transition lies only 0.11 eV higher, and isn't counted.", "Some polarisation reaches 1 per μm at 5.54 eV, and at 5.65 eV all of them do, a spread of 0.11 eV. By axis, it is first reached at 5.65 eV across c and 5.54 eV along c.", "Up to 13 eV, the mean ε₂, smoothed by 0.1 eV, has peaks of 4.9 at 8.9 eV and 4.7 at 10.3 eV.", "The onsets share the error of HSE06's gap. In our tests on crystals other than halides to which it gave 4 to 6 eV, HSE06 missed 14 measured band gaps by 0.4 eV on average, nearly always too narrow, and 28 edges of absorption by as much, either way."]}, "run_times": {"this_property": ["HSE06 single point with band energies (23 atoms, 36 k-points, bands at 3 k-points): 43 s on 16 vCPUs (AMD EPYC).", "r²SCAN single point with independent-particle optics (23 atoms, 72 k-points, 181 bands, k·p interpolation between the k-points): 87 s on 4 vCPUs (AMD EPYC).", "r²SCAN single point with independent-particle optics (23 atoms, 72 k-points, 1 k-point for the optics, 58 empty bands): 38 s on 4 vCPUs (AMD EPYC).", "Together these used 20 vCPU-minutes."]}}